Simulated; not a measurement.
{"reaction": "Pd(iPr-fmd)2 → Pd(iPr-fmd) + iPr-fmd", "what": "Loss of iPr-fmd from bis(N,N'-diisopropylformamidinato)palladium as a radical, in the gas", "ligands": {"iPr-fmd": "N,N'-diisopropylformamidinato"}, "about": "Each species is calculated as one uncharged molecule in vacuum, in its lowest form found, whatever its form in a real solid, liquid or vapour. Molecules are chosen to fill series, and some have never been made.", "series": ["Loss of iPr-fmd from M(iPr-fmd)2 as a radical, in the gas", "Loss of X from PdX2 as a radical, in the gas"], "method": {"program": "The DFT code, in Gaussian basis sets, with all electrons and scalar relativity (X2C).", "structures": "Shapes, conformers and spins were searched with the learned potential OrbMol-v2. The lowest few of each spin were then relaxed in PBE0-D3(BJ), which also gave the harmonic vibrations. That used x2c-TZVPPall on C and H, and the energies' basis on other atoms.", "energies": "Single points on those structures, each with a search for lower electronic states, in x2c-TZVPPall (quadruple zeta from K on) with added diffuse functions, and with no counterpoise correction. Open shells are unrestricted, and so is a singlet where that lowers it. Each species has the spin that is lowest in ωB97M-V, which is the main method. ωB97M(2) is a double hybrid. Its second-order term can fail badly for a partly filled d shell, above all in the first row.", "thermal_terms": "An ideal gas at 1 bar, of rigid rotors with PBE0-D3(BJ)'s unscaled harmonic vibrations. The entropy of modes under about 100 cm⁻¹ is damped by Grimme's formula. Only one conformer counts, so entropies and free energies of floppy molecules are rough. All the methods share these terms, and the spin–orbit shift.", "charges_and_bond_orders": "Intrinsic charges and spin populations come from the DFT code's own form of intrinsic atomic orbitals, and bond orders are Wiberg–Mayer indices in similar orbitals.", "spin_orbit_coupling": "Its shift is that of self-consistent two-component PBE0, in a triple-zeta basis with spin–orbit core potentials on heavy atoms. A light degenerate radical has its first-order lowering instead, and a free F, Cl or Br atom has its hydride's shift plus that lowering (an atom's from the DFT code's built-in PBE atom)."}, "check_against_measurements": "This reaction counts as unchecked, as the check had too few cases like it. On 30 measured transition metals' bond enthalpies (nearly all to F, Cl or methyl, and none of them to Zr or Hf), ωB97M-V is off by a mean of 18 kJ/mol (4.8%), and passes the marks that were set beforehand.", "check_of_the_search": "Of 139 random reactions that were searched again, with 2.5 times the effort and other random starts, 0 of 263 species and 2 of 32 saddles came out over 4 kJ/mol lower. The largest fall in a barrier was 41 kJ/mol (13%). The reaction enthalpies moved by a mean of 0.1 kJ/mol (0.04%). That leaves out 1 whose repeat hadn't ended.", "products_less_reactants": {"enthalpy_at_298_K_kJ_per_mol": {"ωB97M-V": 316.9, "PBE0-D3(BJ)": 320.1, "r²SCAN-D4": 332.6, "ωB97M(2)": 353.4}, "agreement": "The 4 values agree on its sign. They span 36 kJ/mol, or 12% of ωB97M-V's.", "its_parts_kJ_per_mol": {"ωB97M-V electronic energy": 329.2, "spin–orbit shift": -0.3, "PBE0-D3(BJ) zero-point energy": -14.1, "heating to 298 K": 2.1}, "PBE0-D3(BJ)_entropy_at_298_K_J_per_mol_K": 242, "ωB97M-V_Gibbs_energy_at_1_bar_kJ_per_mol": {"298 K": 245, "500 K": 195, "700 K": 147}, "D3(BJ)_dispersion's_part_of_PBE0's_value_kJ_per_mol": 33.9}, "the_broken_bond_in_PBE0-D3(BJ)": {"ligand": "iPr-fmd", "binds": "by 2 of its 2 possible donor atoms", "distances_Å": {"Pd–N": [2.044, 2.076]}, "sum_of_those_bonds'_orders": 0.85, "ligand's_intrinsic_charge_e": -0.33, "ligand's_Bader_charge_e": -0.37, "electronic_energy_to_part_the_unrelaxed_fragments_kJ_per_mol": 377, "their_relaxation_afterwards_kJ_per_mol": {"the rest": -19, "the ligand": -26}}, "ceilings_on_the_rate": {"method": "A rough ceiling, as no path was searched: the equilibrium constant, times the rate at which the two products would rejoin if every collision of hard spheres 5 Å across did so, and at most kT/h. A barrier to rejoining, a change of spin or the need to line up makes the real rate lower, perhaps by powers of ten. It's the forward rate alone, in the high-pressure limit, so a small molecule at a reactor's pressure can be far slower, and a surface far faster. The rates aren't checked against measurements, and an error of 10 kJ/mol changes one 8-fold at 300 °C. The methods share their entropies, whose error can be tenfold too, and isn't in the spread.", "200 °C": {"log10_of_the_rate_per_s": {"ωB97M-V": -12.7, "PBE0-D3(BJ)": -13.0, "r²SCAN-D4": -14.4, "ωB97M(2)": -16.7}, "spread_across_methods_in_powers_of_ten": 4.0, "in_ωB97M-V": {"set_by": "the products' parting", "ΔH_kJ_per_mol": 315, "log10_of_the_prefactor_of_exp(−ΔH/RT)_per_s": 22.2}}, "300 °C": {"log10_of_the_rate_per_s": {"ωB97M-V": -6.6, "PBE0-D3(BJ)": -6.9, "r²SCAN-D4": -8.0, "ωB97M(2)": -9.9}, "spread_across_methods_in_powers_of_ten": 3.3, "in_ωB97M-V": {"set_by": "the products' parting", "ΔH_kJ_per_mol": 314, "log10_of_the_prefactor_of_exp(−ΔH/RT)_per_s": 22.1}}, "400 °C": {"log10_of_the_rate_per_s": {"ωB97M-V": -2.3, "PBE0-D3(BJ)": -2.6, "r²SCAN-D4": -3.6, "ωB97M(2)": -5.2}, "spread_across_methods_in_powers_of_ten": 2.8, "in_ωB97M-V": {"set_by": "the products' parting", "ΔH_kJ_per_mol": 313, "log10_of_the_prefactor_of_exp(−ΔH/RT)_per_s": 22.0}}}, "species": [{"species": "Pd(iPr-fmd)2", "name": "bis(N,N'-diisopropylformamidinato)palladium", "formula": "C14H30N4Pd", "spin": "singlet", "spins_tried": ["singlet", "triplet"], "starts_relaxed": {"by the learned potential": 54, "by DFT, until clearly higher": 4}, "in_PBE0-D3(BJ)": {"bonds_to_the_centre": [{"ligand": "iPr-fmd", "count": 2, "binds": "by 2 of its 2 possible donor atoms", "distances_Å": {"Pd–N": [2.044, 2.076]}, "sum_of_those_bonds'_orders": 0.85, "ligand's_intrinsic_charge_e": -0.33}], "angles_degrees": {"N–Pd–N": [64, 113, 118, 177]}, "centre's_charge_e": {"intrinsic": 0.66, "Bader": 0.74}, "dipole_moment_D": 0.39, "highest_filled_level_eV": -5.5, "orbital_gap_eV": 4.84, "zero_point_energy_kJ_per_mol": 1138.5, "entropy_at_298_K_J_per_mol_K": 680, "strongest_harmonic_infrared_bands_[cm⁻¹,km/mol]": [[1265, 147], [1374, 125], [1638, 834], [3126, 168], [3133, 221]], "atoms_Å": "Pd 0.000 0.000 0.000; C -2.460 -0.430 2.711; C -2.431 0.938 2.041; C -3.665 1.170 1.188; N -1.230 1.104 1.256; C -0.163 1.650 1.789; N 0.925 1.471 1.077; C 2.237 1.714 1.625; C 2.862 0.419 2.125; C 3.123 2.398 0.598; H -2.384 -1.217 1.959; H -3.385 -0.574 3.273; H -1.617 -0.544 3.394; H -2.411 1.704 2.830; H -3.730 0.418 0.400; H -4.572 1.106 1.791; H -3.628 2.152 0.715; H -0.171 2.175 2.755; H 2.114 2.392 2.483; H 2.926 -0.303 1.308; H 2.254 -0.027 2.914; H 3.867 0.593 2.515; H 3.269 1.749 -0.267; H 4.104 2.627 1.021; H 2.667 3.325 0.250; C 3.090 -1.968 -2.584; C 2.534 -0.758 -1.846; C 2.407 0.449 -2.766; N 1.282 -1.053 -1.183; C 0.272 -1.644 -1.783; N -0.858 -1.507 -1.132; C -2.112 -1.829 -1.770; C -2.731 -0.592 -2.406; C -3.061 -2.490 -0.787; H 4.089 -1.745 -2.964; H 3.156 -2.831 -1.922; H 2.471 -2.238 -3.443; H 3.243 -0.504 -1.052; H 1.970 1.293 -2.230; H 3.381 0.751 -3.158; H 1.756 0.215 -3.613; H 0.340 -2.172 -2.742; H -1.891 -2.551 -2.571; H -3.699 -0.823 -2.857; H -2.076 -0.184 -3.178; H -2.876 0.184 -1.652; H -2.601 -3.371 -0.339; H -3.986 -2.791 -1.283; H -3.319 -1.798 0.016"}}, {"species": "Pd(iPr-fmd)", "name": "(N,N'-diisopropylformamidinato)palladium", "formula": "C7H15N2Pd", "spin": "doublet", "⟨S²⟩_in_ωB97M-V": 0.753, "spins_tried": ["doublet", "quartet"], "starts_relaxed": {"by the learned potential": 38, "by DFT, until clearly higher": 2}, "in_PBE0-D3(BJ)": {"bonds_to_the_centre": [{"ligand": "iPr-fmd", "count": 1, "binds": "by 2 of its 2 possible donor atoms", "distances_Å": {"Pd–N": [2.134, 2.134]}, "sum_of_those_bonds'_orders": 0.93, "ligand's_intrinsic_charge_e": -0.41}], "angles_degrees": {"N–Pd–N": [63]}, "centre's_charge_e": {"intrinsic": 0.41, "Bader": 0.42}, "centre's_intrinsic_spin_population": 0.7, "dipole_moment_D": 0.77, "highest_filled_level_eV": -5.36, "orbital_gap_eV": 3.47, "zero_point_energy_kJ_per_mol": 564.4, "entropy_at_298_K_J_per_mol_K": 481, "strongest_harmonic_infrared_bands_[cm⁻¹,km/mol]": [[1362, 166], [1625, 691], [3042, 97], [3119, 122], [3130, 115]], "atoms_Å": "Pd 0.000 0.000 0.000; C -1.245 -0.074 -3.856; C -1.107 1.168 -2.990; C 0.181 1.916 -3.307; N -1.160 0.810 -1.598; C -1.899 1.455 -0.730; N -1.721 1.144 0.531; C -2.316 1.893 1.606; C -2.941 0.948 2.619; C -1.287 2.801 2.265; H -1.214 0.179 -4.918; H -2.182 -0.589 -3.645; H -0.425 -0.765 -3.645; H -1.954 1.838 -3.206; H 0.257 2.828 -2.712; H 0.235 2.183 -4.364; H 1.043 1.287 -3.069; H -2.626 2.219 -1.042; H -3.112 2.526 1.184; H -2.173 0.293 3.038; H -3.697 0.320 2.147; H -3.404 1.499 3.440; H -0.869 3.504 1.543; H -0.464 2.201 2.663; H -1.727 3.367 3.089"}}, {"species": "iPr-fmd", "name": "the neutral radical of the N,N'-diisopropylformamidinato ligand", "formula": "C7H15N2", "smiles": "CC(C)[N]C=NC(C)C", "spin": "doublet", "⟨S²⟩_in_ωB97M-V": 0.785}], "run_times": ["search over shapes, conformers and spins, with the learned potential OrbMol-v2, 3 runs (24 to 49 atoms): 85 to 1,164 s each on 4 vCPUs (AMD EPYC).", "PBE0-D3(BJ) relaxations and vibrations, in the DFT code (49 atoms): 729 s on 32 vCPUs (AMD EPYC).", "single points in four functionals, with PBE0's charges and bond orders, in the DFT code (49 atoms): 1,050 s on 32 vCPUs (Intel Xeon).", "PBE0-D3(BJ) relaxations and vibrations, in the DFT code (25 atoms): 339 s on 16 vCPUs (AMD EPYC).", "single points in four functionals, with PBE0's charges and bond orders, in the DFT code (25 atoms): 365 s on 16 vCPUs (AMD EPYC).", "PBE0-D3(BJ) relaxations and vibrations, in the DFT code (24 atoms): 159 s on 8 vCPUs (AMD EPYC).", "single points in four functionals, with PBE0's charges and bond orders, in the DFT code (24 atoms): 88 s on 8 vCPUs (AMD EPYC).", "PBE0 single points without and with spin–orbit coupling, in the DFT code (49 atoms): 97 s on 16 vCPUs (AMD EPYC).", "PBE0 single points without and with spin–orbit coupling, in the DFT code, 2 runs (24 to 25 atoms): 175 to 274 s each on 8 vCPUs (AMD EPYC).", "PBE0-D3(BJ) single points of the two unrelaxed fragments, in the DFT code (25 atoms): 31 s on 16 vCPUs (AMD EPYC)."]}